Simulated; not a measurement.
{"formula": "Ba2InO4", "space_group": "I4/mmm", "property": "magnetic moments under pressure", "method": {"name": "r²SCAN, from cells of slightly less and more volume with the shape and atoms relaxed, at 0 K", "program": "dft", "known_error": "In our tests of r²SCAN on three strongly magnetic metals, the net moment's fall with pressure was within 12% of the measured one in two of them, but three times too small in YFe₂, and in 29 crystals whose d ln m/d ln V was 1 or more, another meta-GGA found no magnetic order in half, and typically differed by a factor of two in the rest."}, "notes": ["The remaining notes are on the crystal's structure and ground state.", "Without a U, r²SCAN can turn an insulating oxide or halide with moments into a metal.", "r²SCAN can give a metal moments that are too large, or that the real one lacks, and can choose the wrong order."], "structure": {"cell": {"a": 4.223, "c": 13.305}, "sites": [["Ba", "4e", 0, 0, 0.3566], ["In", "2a", 0, 0, 0], ["O", "4c", 0, 0.5, 0], ["O", "4e", 0, 0, 0.1625]], "relaxed_in": "r²SCAN", "starting_structure": "a calculated one from the Alexandria database"}, "values": {"log_moment_slope_with_log_volume": 0.2, "hydrostatic_bulk_modulus_GPa": 98.6}, "ground_state": {"method": "r²SCAN", "program": "dft", "energy_above_hull_meV_per_atom": 64, "magnetic_order": "ferromagnetic"}, "notes_on_the_results": {"notes": ["With 2% less and more volume (steps of 0.02 in ln V), and the shape and atoms relaxed, in the same magnetic order, the pressure changes by +2.07 and −1.88 GPa, which is a bulk modulus of 98.6 GPa. Each 1% of volume changes a by 0.34% and c by 0.31%.", "The integral of the spin density's size, which is 0.17 μB per atom, changes by −0.41% when squeezed and by +0.41% when stretched, so d ln m/d ln V is 0.20. The net moment doesn't change."]}, "run_times": {"this_property": ["r²SCAN relaxation in a fixed cell, 5 runs (7 atoms, 800 k-points, spin-polarised): from 12 s (1 step) to 18 s (2 steps) on 16 vCPUs (AMD EPYC), summing to 74 s."]}}